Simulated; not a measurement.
{"formula": "Y2(SO4)3", "space_group": "Pbcn", "property": "refractive index and optical absorption", "method": {"name": "r²SCAN by independent particles, moved to HSE06's gap, without excitons, local fields, phonons or spin–orbit coupling", "program": "dft", "known_error": "In our tests on 54 crystals with direct gaps over 1.2 eV, it missed the refractive index measured below the gap by 3% on average, while Abbe numbers were about a quarter too high, and absorption near the edge was often only half the measured."}, "notes": ["The onsets share the error of HSE06's gap. In our tests on 19 crystals other than halides to which it gave over 6 eV, HSE06 missed the measured gap, mostly an edge of absorption, by 0.65 eV on average, and was usually too narrow.", "The remaining notes are on the crystal's structure and ground state.", "The gap in r²SCAN is typically 20 to 30% too narrow, by our tests."], "values": {"refractive_index_at_long_wavelengths": 1.54, "electronic_permittivity": 2.38, "refractive_index_at_589_nm": 1.56, "refractive_index_at_589_nm_by_polarisation": {"along a": 1.55, "along b": 1.56, "along c": 1.56}, "birefringence_at_long_wavelengths": 0.002, "birefringence_at_589_nm": 0.002, "abbe_number": 67, "onset_of_direct_absorption_at_1_per_μm_eV": 7.83, "onset_above_band_gap_eV": 0.1, "onset_of_direct_absorption_at_10_per_μm_eV": 7.94, "direct_absorption_at_589_nm_per_μm": 0, "efficiency_of_an_ideal_solar_cell_0.5_μm_thick_by_direct_absorption_percent": 0.0}, "structure": {"cell": {"a": 12.822, "b": 9.248, "c": 9.335}, "sites": [["Y", "8d", 0.1177, 0.2494, 0.037], ["S", "4c", 0, 0.9667, 0.25], ["S", "8d", 0.1459, 0.3943, 0.3871], ["O", "8d", 0.0413, 0.3377, 0.4203], ["O", "8d", 0.0574, 0.1255, 0.8512], ["O", "8d", 0.0751, 0.058, 0.1722], ["O", "8d", 0.1472, 0.4477, 0.9057], ["O", "8d", 0.1733, 0.3595, 0.2378], ["O", "8d", 0.222, 0.3279, 0.4853]], "relaxed_in": "r²SCAN", "starting_structure": "a calculated one from the Materials Project"}, "ground_state": {"method": "r²SCAN", "program": "dft", "energy_above_hull_meV_per_atom": 0, "magnetic_order": "none"}, "notes_on_the_results": {"notes": ["Every transition is moved up by 1.21 eV, which makes the least direct gap 7.74 eV, as in HSE06. That is also its band gap.", "The transition across r²SCAN's least direct gap, at Γ, is forbidden or nearly so: its Kane energy 2|p|²/m is under 0.01 eV. The first transition at that point whose mean Kane energy is 1 eV or more lies 0.32 eV higher.", "The polarisations' onsets lie close together: their spread, from where one reaches 1 per μm to where all do, is 0.02 eV.", "Up to 15 eV, the mean ε₂, smoothed by 0.1 eV, has peaks of 2.9 at 8.6 eV and 3.6 at 11.8 eV."]}, "run_times": {"this_property": ["HSE06 single point with band energies (68 atoms, 4 k-points, bands at 4 k-points): 91 s on 32 vCPUs (Intel Xeon).", "r²SCAN single point with independent-particle optics (68 atoms, 3×3×3 k-mesh, 521 bands, k·p interpolation between the k-points): 1.7 min on 16 vCPUs (AMD EPYC).", "r²SCAN single point with independent-particle optics (68 atoms, 3×3×3 k-mesh, 1 k-point for the optics, 204 empty bands): 52 s on 16 vCPUs (AMD EPYC).", "Together these used 90 vCPU-minutes."]}}